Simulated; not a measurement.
{"formula": "Ca4RuO6", "space_group": "R-3c", "property": "magnetic ordering temperature, exchange couplings and magnons", "method": {"name": "r²SCAN fit to collinear orders' energies, with a classical Monte Carlo", "program": "The DFT code and UppASD 6.0.2", "known_error": "On insulators in our tests, it came within a quarter of the measured ordering temperature for 8 of 17, and was mostly too high."}, "notes": ["The couplings are from the energies of collinear orders, with the relaxed crystal held. 11 runs were made, in cells of up to 44 atoms. The k-meshes have 45 to 80 points.", "The magnons are from linear spin-wave theory without anisotropy.", "The Curie–Weiss temperature is much rougher than an ordering temperature, and can have the wrong sign where couplings compete.", "A coupling's neighbours are the number of such pairs that an atom of its first site has, on average.", "With the same couplings, quantum spins S would have mean-field and Curie–Weiss temperatures (S + 1)/S times as large as these classical ones.", "The remaining notes are on the crystal's structure and ground state.", "r²SCAN can choose the wrong magnetic order, or give one to a crystal that really has none."], "caution": "The crystal's structure or ground state is in some doubt; see the notes after the results.", "structure": {"cell": {"a": 9.36, "c": 11.048}, "sites": [["Ca", "6a", 0, 0, 0.25], ["Ca", "18e", 0.3591, 0, 0.25], ["Ru", "6b", 0, 0, 0], ["O", "36f", 0.0331, 0.1915, 0.397]], "relaxed_in": "r²SCAN", "starting_structure": "a calculated one from the Alexandria database"}, "values": {"neel_temperature_K": 33, "mean_field_temperature_K": 46, "curie_weiss_temperature_K": -56, "model_keeps_the_order": true, "magnon_bandwidth_meV": 12, "fastest_magnon_speed_km_per_s": 7.0, "slowest_magnon_speed_km_per_s": 3.5, "mean_spins_with_what_they_induce_μB": {"Ru": 2.0}, "chief_couplings": [{"pair": "Ru–Ru", "distance_Å": 5.52, "neighbours": 2, "spins": "opposed", "J_meV": -0.37}, {"pair": "Ru–Ru", "distance_Å": 5.71, "neighbours": 6, "spins": "opposed", "J_meV": -2.08}, {"pair": "Ru–Ru", "distance_Å": 6.54, "neighbours": 6, "spins": "parallel", "J_meV": -0.19}, {"pair": "Ru–Ru", "distance_Å": 9.14, "neighbours": 6, "spins": "parallel", "J_meV": -0.03}]}, "ground_state": {"method": "r²SCAN", "program": "dft", "energy_above_hull_meV_per_atom": 15, "magnetic_order": "antiferromagnetic"}, "notes_on_the_results": {"notes": ["They are fitted to E = −Σ J e·e over pairs of unit vectors, so a positive J favours parallel spins. There are 4 couplings, out to 9.1 Å, which take in those of longer bonds. The fit misses the energies by 0.00 meV per spin, where those energies span 13 meV per spin.", "All of one atom's couplings add up to: Ru +11.9 meV. In such a sum each counts as positive where it favours this order. In the model, parallel spins lie 13 meV per spin above this order, with the structure held.", "In the model this order is stable against every small turn, so no spiral, canting or other order lies lower.", "The remaining notes are on the crystal's structure and ground state.", "Without a U, the gap in r²SCAN of a compound with moments on an open d shell can be several times too narrow.", "The ground state leaves out spin–orbit coupling, which is strong on Ru, and can change or remove the moments, and with them the order and any gap."]}, "run_times": {"this_property": ["r²SCAN single point, 10 runs (spin-polarised): from 9 s (22 atoms, 80 k-points) to 68 s (44 atoms, 45 k-points) on 16 vCPUs, summing to 6.0 min.", "r²SCAN single point (22 atoms, 80 k-points, spin-polarised): 54 s on 4 vCPUs (Intel Xeon).", "UppASD, classical Heisenberg Monte Carlo temperature scan with the model's ground state and spin waves (2 spins and 20 couplings per cell, supercells of some thousands of spins): 26 s on 16 vCPUs (AMD EPYC).", "Together these used 1.8 vCPU-hours."]}}